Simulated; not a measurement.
{"formula": "RbP15", "space_group": "P-1", "property": "electric field gradients and quadrupole couplings", "method": {"name": "r²SCAN+rVV10", "program": "dft", "known_error": "In our tests on 74 crystals, 83 quadrupole couplings of various elements lay typically 10% from the measured ones, and within 25% four times in five, though small ones can be far off."}, "notes": ["The gradients are for atoms at rest. Vzz is the tensor's principal value of largest size. A coupling is the size of eQVzz/h, for the isotope's tabulated quadrupole moment Q (Stone, IAEA, INDC(NDS)-0833, 2021). A site's number counts its element's sites in the structure's order.", "The remaining notes are on the crystal's structure and ground state.", "The gap in r²SCAN+rVV10 is typically 20 to 30% too narrow, by our tests."], "structure": {"cell": {"a": 7.271, "b": 9.231, "c": 12.235, "alpha": 88.94, "beta": 78.21, "gamma": 71.05}, "sites": [["Rb", "2i", 0.2183, 0.2894, 0.4968], ["P", "2i", 0.0121, 0.1565, 0.0865], ["P", "2i", 0.0175, 0.0705, 0.6851], ["P", "2i", 0.0294, 0.6063, 0.855], ["P", "2i", 0.1114, 0.7326, 0.1929], ["P", "2i", 0.1145, 0.6024, 0.6758], ["P", "2i", 0.2066, 0.9148, 0.7843], ["P", "2i", 0.2482, 0.0027, 0.3086], ["P", "2i", 0.2886, 0.6188, 0.315], ["P", "2i", 0.3031, 0.0392, 0.1258], ["P", "2i", 0.3137, 0.516, 0.9138], ["P", "2i", 0.3366, 0.8086, 0.0627], ["P", "2i", 0.3378, 0.7092, 0.6664], ["P", "2i", 0.3877, 0.2709, 0.8735], ["P", "2i", 0.4718, 0.4082, 0.2149], ["P", "2i", 0.4819, 0.7658, 0.309]], "relaxed_in": "r²SCAN+rVV10", "starting_structure": "a calculated one from the Materials Project"}, "values": {"sites": {"Rb": {"Vzz_1e21_V_per_m2": -3.75, "asymmetry": 0.38, "Vzz_axis": "at 35° to its shortest bond (to P)", "isotope": "87Rb", "quadrupole_coupling_size_MHz": 12.1, "highest_NQR_line_MHz": 6.2}, "P1": {"Vzz_1e21_V_per_m2": -9.47, "asymmetry": 0.37}, "P2": {"Vzz_1e21_V_per_m2": -10.0, "asymmetry": 0.32}, "P3": {"Vzz_1e21_V_per_m2": -10.2, "asymmetry": 0.05}, "P4": {"Vzz_1e21_V_per_m2": -9.11, "asymmetry": 0.2}, "P5": {"Vzz_1e21_V_per_m2": 10.5, "asymmetry": 0.79}, "P6": {"Vzz_1e21_V_per_m2": -9.54, "asymmetry": 0.24}, "P7": {"Vzz_1e21_V_per_m2": -10.5, "asymmetry": 0.03}, "P8": {"Vzz_1e21_V_per_m2": -9.72, "asymmetry": 0.34}, "P9": {"Vzz_1e21_V_per_m2": -9.53, "asymmetry": 0.39}, "P10": {"Vzz_1e21_V_per_m2": -9.56, "asymmetry": 0.37}, "P11": {"Vzz_1e21_V_per_m2": -9.06, "asymmetry": 0.43}, "P12": {"Vzz_1e21_V_per_m2": -10.5, "asymmetry": 0.03}, "P13": {"Vzz_1e21_V_per_m2": -9.53, "asymmetry": 0.37}, "P14": {"Vzz_1e21_V_per_m2": -9.58, "asymmetry": 0.24}, "P15": {"Vzz_1e21_V_per_m2": -10.6, "asymmetry": 0.05}}}, "ground_state": {"method": "r²SCAN+rVV10", "program": "dft", "energy_above_hull_meV_per_atom": 0, "magnetic_order": "none"}, "run_times": {"this_property": ["r²SCAN+rVV10 single point with electric field gradients (32 atoms, 60 k-points): 32 s on 16 vCPUs (Intel Xeon)."]}}